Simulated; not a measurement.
{"formula": "In3Cr2Cl9", "space_group": "P6_3/mmc", "property": "lattice thermal conductivity", "of": {"temperature_K": 300}, "method": {"name": "harmonic phonons by finite displacements in r²SCAN+U+rVV10", "program": "Our DFT code for the forces and phonopy 4.13 for the interpolation, with our own scripts for the force constants and sums", "known_error": "In our tests of r²SCAN, 11 of 136 crystals with a measured structure had an imaginary mode, and in 7 crystals whose lowest mode was at 20i to 73i cm⁻¹, VASP's lay within 9 cm⁻¹ of it."}, "notes": ["Its magnetic state has less symmetry than its space group, as has any distortion that comes with it, which can split modes, and where it makes two kinds of one named point, the softer is listed.", "The remaining notes are on the crystal's structure and ground state.", "In our tests on five chlorides and bromides, the gap in r²SCAN with a U was up to 1.5 eV too narrow.", "r²SCAN+U+rVV10 can choose the wrong magnetic order, or give one to a crystal that really has none."], "structure": {"cell": {"a": 6.851, "c": 17.115}, "sites": [["In", "2b", 0, 0, 0.25], ["In", "4f", "1/3", "2/3", 0.0598], ["Cr", "4f", "1/3", "2/3", 0.6604], ["Cl", "6h", 0.5097, 0.0194, 0.25], ["Cl", "12k", 0.1725, 0.345, 0.5864]], "relaxed_in": "r²SCAN+U+rVV10 (U = 1 eV on Cr)", "starting_structure": "a calculated one from the Alexandria database"}, "values": {"conductivity_W_per_m_K": null}, "ground_state": {"method": "r²SCAN+U+rVV10", "program": "our DFT code", "energy_above_hull_meV_per_atom": 14, "magnetic_order": "antiferromagnetic"}, "notes_on_the_results": {"notes": ["No conductivity was calculated, since the Boltzmann equation needs every phonon to be real.", "There are imaginary modes at 5 of the 6 wavevectors that were calculated. The lowest calculated mode is 22i cm⁻¹ at M. It has 98% of its kinetic energy on In, and moves the atoms mostly along c. In moves furthest. So the crystal would probably distort at 0 K, unless zero-point motion prevents it. Heat can make such a structure stable, which harmonic phonons can't show."]}, "run_times": {"this_property": ["Our DFT code, r²SCAN+U+rVV10 single point, 110 runs (spin-polarised): from 47 s (56 atoms, 32 k-points) to 10 min (112 atoms, 16 k-points) on 16 vCPUs, summing to 8.0 h.", "Our DFT code, PBEsol+U single point (56 atoms, 8 k-points, spin-polarised): 10 s on 16 vCPUs (AMD EPYC).", "Our DFT code, PBEsol+U relaxation, 2 runs (56 atoms, spin-polarised): 23 s (8 k-points, 6 steps) and 65 s (36 k-points, 2 steps) on 16 vCPUs.", "Our DFT code, PBEsol+U single point with band energies, 2 runs (56 atoms, 36 k-points, spin-polarised): 33 s (bands at 16 k-points) and 2.0 min (bands at 27 k-points) on 16 vCPUs.", "Our DFT code, PBEsol+U DFPT permittivity and Born charges with their ground state (56 atoms, 12 k-points, further k-points of its own for the field's response, spin-polarised): 2.9 min on 16 vCPUs (Intel Xeon).", "phonopy, phonon spectrum and thermal properties from given force constants (28 atoms): 7 s on 4 vCPUs (AMD EPYC).", "phonopy, phonon density of states from given force constants (28 atoms): 2 s on 4 vCPUs (AMD EPYC).", "Together these used 131 vCPU-hours."]}}